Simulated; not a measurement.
{"formula": "Ni5AuZn6", "space_group": "Cmmm", "property": "electric field gradients and quadrupole couplings", "method": {"name": "r²SCAN", "program": "our DFT code", "known_error": "These runs use's own PAW data, which differ from the ground state's."}, "notes": ["The gradients are for atoms at rest. Vzz is the tensor's principal value of largest size. A coupling is the size of eQVzz/h, for the isotope's tabulated quadrupole moment Q (Stone, IAEA, INDC(NDS)-0833, 2021). A site's number counts its element's sites in the structure's order.", "Spin–orbit coupling is left out, which can move the gradients at and beside Au. In our tests it moved some heavy elements' by next to nothing, and Bi's in Bi₂Se₃ by over half."], "caution": "Some of these results are doubtful; see the notes after them.", "values": {"sites": {"Ni1": {"Vzz_1e21_V_per_m2": 2.38, "asymmetry": 0.1, "isotope": "61Ni", "quadrupole_coupling_size_MHz": 9.32, "highest_NQR_line_MHz": 4.67}, "Ni2": {"Vzz_1e21_V_per_m2": 2.17, "asymmetry": 0.04, "isotope": "61Ni", "quadrupole_coupling_size_MHz": 8.5, "highest_NQR_line_MHz": 4.25}, "Ni3": {"Vzz_1e21_V_per_m2": 2.18, "asymmetry": 0.13, "isotope": "61Ni", "quadrupole_coupling_size_MHz": 8.53, "highest_NQR_line_MHz": 4.28}, "Au": {"Vzz_1e21_V_per_m2": 15.0, "asymmetry": 0.09, "Vzz_axis": "along c", "isotope": "197Au", "quadrupole_coupling_size_MHz": 199, "highest_NQR_line_MHz": 99.5}, "Zn1": {"Vzz_1e21_V_per_m2": -1.76, "asymmetry": 0.08, "isotope": "67Zn", "quadrupole_coupling_size_MHz": 5.19, "highest_NQR_line_MHz": 1.56}, "Zn2": {"Vzz_1e21_V_per_m2": -1.84, "asymmetry": 0.11, "isotope": "67Zn", "quadrupole_coupling_size_MHz": 5.43, "highest_NQR_line_MHz": 1.63}}}, "structure": {"cell": {"a": 3.79, "b": 11.415, "c": 6.797}, "sites": [["Ni", "2a", 0, 0, 0], ["Ni", "4i", 0, 0.3338, 0], ["Ni", "4j", 0, 0.329, 0.5], ["Au", "2d", 0, 0, 0.5], ["Zn", "4l", 0, 0.5, 0.2322], ["Zn", "8n", 0, 0.1713, 0.2406]], "relaxed_in": "r²SCAN", "starting_structure": "a calculated one from the Alexandria database"}, "ground_state": {"method": "r²SCAN", "program": "our DFT code", "energy_above_hull_meV_per_atom": 16, "magnetic_order": "none"}, "notes_on_the_results": {"notes": ["By Löwdin's projections in our DFT code, Au's d orbitals hold 9.74 electrons, and dxy + dx²−y² − (dxz + dyz)/2 − dz² is −0.01, with z along the axis of Vzz. These counts move charge from anions to cations, so they compare only between sites with like neighbours, and to about 0.03 electron. A positive imbalance makes Vzz more positive, but uneven p orbitals, which aren't counted, often outweigh it.", "The gradient at Au is less sure than the known error says. Those of linear gold(I) were 11 to 38% too small, and those of square-planar gold(III) up to 1.9 mm/s off, most of all where the measured one is near zero.", "The gradient at Ni1, Ni2 and Ni3 is less sure than the known error says. In our repeats of gradients over 0.3 × 10²¹ V/m² that passed our other checks, our DFT code's and VASP's sizes differed by over a quarter at 17 of 48 sites of Ni, against 4% of the sites of most other elements.", "At Ni1, Ni2, Ni3, Zn1 and Zn2, a coarser mesh of k-points may change the gradient by up to a quarter, or by 0.04 × 10²¹ V/m² where it is small."]}, "run_times": {"this_property": ["Our DFT code, r²SCAN single point with electric field gradients (12 atoms, 1,344 k-points): 99 s on 4 vCPUs (Intel Xeon).", "Our DFT code, r²SCAN single point with electric field gradients on a coarser k-mesh as a check (12 atoms, 540 k-points): 34 s on 4 vCPUs (Intel Xeon).", "Our DFT code, r²SCAN single point (12 atoms, 540 k-points): 65 s on 4 vCPUs (AMD EPYC).", "Together these used 13 vCPU-minutes."]}}